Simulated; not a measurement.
{"formula": "Sr4Cu2Zn3", "space_group": "C2/m", "property": "orbital make-up of the electronic states", "method": {"name": "r²SCAN, with Löwdin's projections of the states", "program": "our DFT code", "known_error": "In our tests on 61 crystals, our DFT code and VASP agreed within 0.05 eV on a centre and 1 point on a share nine times in ten, but another choice of orbitals often changes a share by 10 to 60% of itself, and typically moves a centre by 0.1 eV, or by 0.3 for an early metal's d and 0.7 for a metal's p."}, "notes": ["Our DFT code projects the states on free atoms' orbitals, made orthogonal by Löwdin's method, and our own script averages over energy, so counts and shares are approximate.", "A shell's centre is the mean energy of the middle 80% of its filled states, over all its element's atoms, and its marks are the means around their 10% and 90% points. Its count includes its share of the bonds, so a formally empty shell has one too.", "In our tests against measurement (in arXiv:1505.05245 and arXiv:2007.11150), r²SCAN put the d states of Zn and Cd 1.6 to 3.2 eV too high.", "Energies are from the Fermi level, and states are counted down to −12 eV, or −17 for Zn 3d. A shell may have gaps between its marks, so its centre is a mean and needn't be a level. Weight in a distant band can pull a mark far out, and the centre too.", "Densities of states are of both spins, and are converged to about 5%, except beside narrow peaks and in dips. Those at the Fermi level are averaged over about 0.1 eV, so beside a steep edge they take in its tail.", "The rest of the states lies in shells that aren't named, such as most elements' outer s, or in no orbital, as between the atoms. Most metals' empty p shells aren't projected on, so their neighbours' counts and shares take in part of that weight.", "The empty d shell of Sr is projected on for the shares, and not for the counts.", "The d shell of Sr is wide enough to take in part of the neighbours' states, so its weight at the Fermi level can be too high."], "structure": {"cell": {"a": 16.96, "b": 4.019, "c": 7.674, "beta": 110.16}, "sites": [["Sr", "4i", 0.2338, 0, 0.197], ["Sr", "4i", 0.4256, 0, 0.6163], ["Cu", "4i", 0.4156, 0, 0.0375], ["Zn", "2a", 0, 0, 0], ["Zn", "4i", 0.0958, 0, 0.7728]], "relaxed_in": "r²SCAN", "starting_structure": "a calculated one from the Alexandria database"}, "values": {"filled_shells": {"Cu 3d": {"electrons_per_atom": 9.9, "centre_eV": -3.1, "lower_mark_eV": -3.6, "upper_mark_eV": -2.7}, "Zn 3d": {"electrons_per_atom": 10.0, "centre_eV": -7.27, "lower_mark_eV": -7.6, "upper_mark_eV": -7.1}}, "states_at_the_fermi_level_per_eV_per_atom": 0.55, "mean_states_per_eV_per_atom_in_ranges_from_the_fermi_level": {"−1.5 to 0 eV": 0.49, "−0.3 to 0 eV": 0.63, "0 to 0.3 eV": 0.59, "0 to 1.5 eV": 0.7}, "shares_at_the_fermi_level_percent": {"Sr 4d": 60, "Cu 3d": 3, "the rest": 37}, "states_at_the_fermi_level_per_eV_per_atom_of_its_element": {"Sr 4d": 0.74, "Cu 3d": 0.068, "Zn 3d": 0.006}}, "ground_state": {"method": "r²SCAN", "program": "our DFT code", "energy_above_hull_meV_per_atom": 61, "magnetic_order": "none"}, "notes_on_the_results": {"notes": ["Within 1.5 eV of the Fermi level the density of states, per eV and atom and averaged over about 0.1 eV, is highest (0.87) at +0.70 eV. Within 1.5 eV of the Fermi level it is lowest (0.33) at −1.35 eV."]}, "run_times": {"this_property": ["Our DFT code, r²SCAN single point with density of states, 2 runs (9 atoms, 405 k-points, 2,601-point k-mesh for the density of states): 59 s to 2.2 min each on 16 vCPUs.", "Of these, the runs added for the analysis of the shells (methods run: r²SCAN) used 16 vCPU-minutes.", "Of these, the runs added for the analysis of the Fermi level (methods run: r²SCAN) used 35 vCPU-minutes.", "A calculation may also rest on runs that weren't added for it."]}}